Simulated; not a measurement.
{"what": "The passage of one Kr atom from the gas through graphene with a six-atom hole (one ring).", "series": ["Gases through graphene with a six-atom hole (one ring) (the gas changes)", "Kr through openings in graphene (the opening changes)", "Kr through sheets with a six-atom hole (one ring) (the sheet changes)"], "method": "Plane-wave PAW DFT in VASP 6.6.1, with Gaussian smearing of 0.05 eV, and a correction of the energy for the cell's dipole. Structures, and every value that names no other method, are from r²SCAN+rVV10 on a shifted 2×2 k-mesh, at its own lattice constant. Structures, paths and vibrations are on quicker settings (450 eV, coarser grids and softer datasets), and the values under energies are single points at 500 eV. At each minimum and top the next lower total moment was tried too. So was the next higher, if the free guest and the empty sheet have that much, if moments were opposed, or if the gap for turning a spin was under 1.2 eV. Where a low-lying state had two or more unpaired electrons on separate atoms, one start with those opposed was tried as well. The values of HSE06+D3(BJ), rev-vdW-DF2, RPBE+D3(0) are single points at those structures, from r²SCAN+rVV10's lowest spin state and any of another total within 0.4 eV, and not their own minima or saddles. D3 is added by the library dftd3, with no three-body term. Each value under energies includes the change that r²SCAN+rVV10 gave on a shifted 4×4 k-mesh. The periodic cell is neutral, with one guest, and the sheet free-standing, with no substrate or field. Spin is collinear, with no spin–orbit coupling. Energies are static, with no zero-point or thermal terms, except where they say so.", "search": "The learned potential PET-MAD-S 1.6 proposed the structures. It relaxed the gas from 36 random places and turns within the sheet, each at a fixed height and within 3.0 Å of the defect's middle, and from ten above it. From 1 of the lowest of those in which the gas and the sheet stayed whole, it pulled the gas out to both sides, which gave 1 whole way through. r²SCAN+rVV10 followed the lowest from end to end, by our own optimiser: each image was relaxed across the path, with a spring to its proposed place, and the saddles of any highest humps were then converged with no spring. A saddle's order was tested only in the gas's own vibrations. Minima were relaxed in r²SCAN+rVV10 with every atom free and the cell fixed. No way was tried on which the gas comes out in pieces or changes atoms with the sheet, and reactions weren't searched for, so a lower route or minimum may exist.", "lab_check": "This kind missed four of its five marks against measurements, in r²SCAN+rVV10, one of them only for want of two rates. The barriers out of bilayer silica's cage for Ar, Kr and Xe are 1% under, 11% over and 22% over those that we infer from release temperatures on Ru (Zhong et al., Adv. Funct. Mater. 29, 1806583), so their rise from Ar to Xe is 57% too steep. Ten wells on graphene are 19% deeper in all than values scaled from graphite's, and neon's twice as deep. Three wells' heights are within 4%. Of twelve measured limits on rates through perfect sheets, ten are met, and for two we have no rate. We found no measured barrier for a known vacancy, boundary or hole, so those are unchecked.", "known_errors": "The search can miss a lower path or minimum. Eight random cases were searched again, harder and from another seed: seven gave the same within 2 meV, and one a top 16% higher. In cells 1.8 times as large, three cases on graphene and h-BN had tops and wells within 7%. The other functionals are at the main one's lattice constant, so part of their spread is strain. In graphene and h-BN, RPBE gains about 0.8 eV for each Å by which the sheet's bonds lengthen in all, which can be most of a low barrier, and rev-vdW-DF2 a third of that. On the chalcogenides that turns the relaxations' noise into up to 0.01 eV, or all of helium's well. ", "definitions": "Energies count from the free, relaxed gas and the empty sheet, unless they say otherwise. The path runs from above the sheet to below it. A height is that of the gas's centre of mass over the sheet's middle plane, as that lies about the opening. A well is a minimum in which the gas is whole, and none of its atoms lies within 1.2 times their covalent radii's sum of one of the sheet's. A minimum that fails that test counts as bonded, but for a noble gas's. The energy that is simply called the well's is that of the lowest before the path's first hump, or where the faces are alike, of any deeper one after its last, whose mirror image would come first. One within the opening is any between the first and last humps, and can lie outside the sheet. The contacts are the shortest, and the tightest for the atoms' covalent radii, and needn't be whole shells. An element's widening is the mean move, away from the gas and within the sheet's plane, of its atom that is nearest to the gas and any up to 0.3 Å further.", "empty_sheet": {"cell": "C66", "lattice_constant_A": 2.456, "faces_are_alike": true, "widest_straight_channel_radius_to_the_nuclei_A": 2.92, "buckling_A": 0.0, "cell_moment_muB": 0, "largest_opposed_moments_in_the_atoms'_spheres_muB": {"r²SCAN+rVV10": [0.58, -0.58], "HSE06+D3(BJ)": [0.58, -0.58], "rev-vdW-DF2": [0.51, -0.51], "RPBE+D3(0)": [0.52, -0.52]}, "about": "It was relaxed from the lowest form that an earlier search, in our DFT code, had found from starts near the plain cut. One whose atoms have hopped to other sites could be lower.", "largest_move_as_the_opening_relaxed_A": 0.09}, "free_gas": {"moment_muB": 0}, "energies": {"top_over_the_free_gas_eV": {"r²SCAN+rVV10": 0.46, "HSE06+D3(BJ)": 0.45, "rev-vdW-DF2": 0.47, "RPBE+D3(0)": 0.68}, "well_over_the_free_gas_eV": {"r²SCAN+rVV10": -0.148, "HSE06+D3(BJ)": -0.167, "rev-vdW-DF2": -0.127, "RPBE+D3(0)": -0.115}, "top_over_the_well_eV": {"r²SCAN+rVV10": 0.6, "HSE06+D3(BJ)": 0.62, "rev-vdW-DF2": 0.6, "RPBE+D3(0)": 0.79}}, "agreement": {"top_over_the_free_gas": "The 4 functionals span 0.23 eV (50% of r²SCAN+rVV10's value), and agree on the sign.", "well_over_the_free_gas": "The 4 functionals span 0.052 eV (35% of r²SCAN+rVV10's value), and agree on the sign.", "note": "At the top the sheet's bonds are 0.11 Å shorter in all than when it is empty. By a fit across our cases, that alone raises RPBE+D3(0)'s value by about 0.1 eV, as the sheet isn't at its own lattice constant, so the spread here isn't that of the fully relaxed methods."}, "the_gas's_vibrations_per_cm": {"about": "Harmonic, with the sheet held still, and negative where imaginary. Those under about 100 are within the noise.", "at_the_top": [106, 108], "along_the_path": -27}, "what_zero_point_energy_would_add_to_the_top_eV": 0.013, "rates": {"about": "Passages a second through one opening, from the gas at 1 bar, by harmonic transition-state theory with no tunnelling: the prefactor times exp(−top/kT). The prefactor has the ideal gas's free energy, and its vibrations and zero-point energy, free and at the top, with the sheet held still and soft or imaginary modes taken as at least 50 cm⁻¹. It counts one saddle, however many alike there are, and assumes that the opening is empty, so it's rough, by a factor of ten or more. A method whose rate would exceed that at which the gas arrives at the channel is left out.", "at_25_C": {"the_gas's_entropy_J_per_mol_K": 164, "log10_of_arrivals_per_s": 8.6, "log10_of_the_prefactor_per_s": 5.9, "log10_of_the_rate_per_s": {"r²SCAN+rVV10": -1.9, "HSE06+D3(BJ)": -1.7, "rev-vdW-DF2": -2.1, "RPBE+D3(0)": -5.6}, "spread_in_decades": 3.9}, "at_400_C": {"the_gas's_entropy_J_per_mol_K": 181, "log10_of_arrivals_per_s": 8.5, "log10_of_the_prefactor_per_s": 6.1, "log10_of_the_rate_per_s": {"r²SCAN+rVV10": 2.6, "HSE06+D3(BJ)": 2.7, "rev-vdW-DF2": 2.5, "RPBE+D3(0)": 1.0}, "spread_in_decades": 1.7}}, "well_before_the_top": {"height_A": 2.38, "from_the_axis_A": 0.01, "closest_contacts_A": ["Kr to C 3.77", "Kr to C 3.77", "Kr to C 3.77", "Kr to C 3.77", "Kr to C 3.78", "Kr to C 3.78"], "bader_charge_e": 0.0, "largest_move_of_a_sheet_atom_A": 0.02, "cell_moment_muB": 0, "largest_opposed_moments_in_the_atoms'_spheres_muB": {"r²SCAN+rVV10": [0.58, -0.58], "HSE06+D3(BJ)": [0.58, -0.58], "rev-vdW-DF2": [0.52, -0.52], "RPBE+D3(0)": [0.52, -0.52]}}, "top_of_the_path": {"height_A": -0.01, "from_the_axis_A": 0.0, "closest_contacts_A": ["Kr to C 2.94", "Kr to C 2.94", "Kr to C 2.94", "Kr to C 2.95", "Kr to C 2.95", "Kr to C 2.95"], "bader_charge_e": 0.07, "widening_A": {"C": 0.02}, "largest_move_of_a_sheet_atom_A": 0.02, "cell_moment_muB": 0, "largest_opposed_moments_in_the_atoms'_spheres_muB": {"r²SCAN+rVV10": [0.59, -0.59], "HSE06+D3(BJ)": [0.59, -0.59], "rev-vdW-DF2": [0.52, -0.52], "RPBE+D3(0)": [0.53, -0.53]}, "energy_of_deforming_the_sheet_alone_eV": 0.02}, "path": {"about": "In r²SCAN+rVV10 on the quicker settings and the coarser mesh, with the smearing's entropy. Here energies count from the first image, in which the gas is already near the sheet, at about -0.12 eV from the free gas. The images include the saddles that were climbed. The others are only roughly relaxed, on springs, and can lie a few per cent over those. Of two humps that mirror each other only one was climbed.", "images_height_A": [3.0, 2.5, 2.0, 1.5, 0.99, 0.5, -0.01, -0.51, -1.0, -1.51, -2.0, -2.5, -3.0], "images_eV": [0.0, -0.03, -0.01, 0.11, 0.32, 0.5, 0.58, 0.5, 0.31, 0.1, -0.01, -0.02, 0.0], "saddles": [{"height_A": -0.01, "eV": 0.58}]}, "structures": {"about": "Cartesian positions in Å, from r²SCAN+rVV10, of the guest and then of 24 of the sheet's atoms about its way.", "cell": [[14.737, 0.0, 0.0], [-7.368, 12.762, 0.0], [0.0, 0.0, 14.0]], "empty": ["C -1.22 3.55 0.00", "C 0.00 2.92 0.00", "C -1.23 4.97 0.00", "C 2.46 -2.83 0.00", "C 2.53 -1.46 0.00", "C 2.53 1.46 0.00", "C 3.68 0.71 0.00", "C 1.22 3.55 0.00", "C 2.46 2.83 0.00", "C 1.23 4.97 0.00", "C 3.68 -0.71 0.00", "C 4.92 1.42 0.00", "C 3.69 3.55 0.00", "C -4.92 1.42 0.00", "C -3.68 0.71 0.00", "C -2.46 -2.83 0.00", "C -1.22 -3.55 0.00", "C -3.68 -0.71 0.00", "C -2.53 -1.46 0.00", "C -2.53 1.46 0.00", "C -3.69 3.55 0.00", "C -2.46 2.83 0.00", "C 0.00 -2.92 0.00", "C 1.22 -3.55 0.00"], "well_before_the_top": ["Kr 0.00 0.01 2.37", "C -1.22 3.55 -0.01", "C 0.00 2.92 -0.01", "C -1.23 4.97 0.00", "C 2.46 -2.83 -0.01", "C 2.53 -1.46 -0.01", "C 2.53 1.46 -0.01", "C 3.68 0.71 -0.01", "C 1.22 3.55 -0.01", "C 2.46 2.83 -0.01", "C 1.23 4.97 0.00", "C 3.68 -0.71 -0.01", "C 4.92 1.42 0.00", "C 3.69 3.55 0.00", "C -4.92 1.42 0.00", "C -3.68 0.71 -0.01", "C -2.46 -2.83 -0.01", "C -1.22 -3.55 -0.01", "C -3.68 -0.71 -0.01", "C -2.53 -1.46 -0.01", "C -2.53 1.46 -0.01", "C -3.69 3.55 0.00", "C -2.46 2.83 -0.01", "C 0.00 -2.92 -0.01", "C 1.22 -3.55 -0.01"], "top_of_the_path": ["Kr 0.00 0.00 -0.01", "C -1.23 3.56 0.00", "C 0.00 2.95 -0.01", "C -1.23 4.98 0.00", "C 2.47 -2.84 0.00", "C 2.55 -1.47 -0.01", "C 2.55 1.47 -0.01", "C 3.69 0.72 0.00", "C 1.23 3.56 0.00", "C 2.47 2.84 0.00", "C 1.23 4.98 0.00", "C 3.69 -0.72 0.00", "C 4.92 1.42 0.00", "C 3.70 3.55 0.00", "C -4.92 1.42 0.00", "C -3.69 0.72 0.00", "C -2.47 -2.84 0.00", "C -1.23 -3.56 0.00", "C -3.69 -0.72 0.00", "C -2.55 -1.47 -0.01", "C -2.55 1.47 -0.01", "C -3.70 3.55 0.00", "C -2.47 2.84 0.00", "C 0.00 -2.94 -0.01", "C 1.23 -3.56 0.00"]}, "run_times": ["r²SCAN+rVV10 relaxations of the perfect sheet's unit in VASP, at eight lattice constants (2 atoms): 292 s on 8 vCPUs (AMD EPYC).", "r²SCAN+rVV10 relaxation in VASP, with any trials of other spin states, 5 runs (66 to 67 atoms): 1,617 to 8,035 s each on 16 vCPUs (AMD EPYC).", "a search for resting places and paths, by the learned potential PET-MAD-S 1.6 (67 atoms): 169 s on 8 vCPUs (AMD EPYC).", "r²SCAN+rVV10 relaxation of one image across its path, in VASP, 13 runs (67 atoms): 686 to 3,020 s each on 16 vCPUs (AMD EPYC, Intel Xeon).", "r²SCAN+rVV10 search for a saddle in VASP, with the guest's vibrations and any trials of other spin states there (67 atoms): 2,925 s on 16 vCPUs (AMD EPYC).", "single points in VASP, with any trials of other spin states, by r²SCAN+rVV10, rev-vdW-DF2, RPBE+D3(0), 3 runs (66 to 67 atoms): 6,444 to 7,590 s each on 16 vCPUs (AMD EPYC).", "single points in VASP, with any trials of other spin states, by r²SCAN+rVV10, HSE06+D3(BJ), 3 runs (66 to 67 atoms): 2,584 to 3,408 s each on 32 vCPUs (AMD EPYC).", "single points in VASP, with any trials of other spin states, by r²SCAN+rVV10 (66 atoms): 1,621 s on 16 vCPUs (Intel Xeon).", "single points in VASP, with any trials of other spin states, by r²SCAN+rVV10, rev-vdW-DF2, RPBE+D3(0) (1 atoms): 189 s on 8 vCPUs (AMD EPYC).", "single points in VASP, with any trials of other spin states, by r²SCAN+rVV10, HSE06+D3(BJ) (1 atoms): 128 s on 8 vCPUs (AMD EPYC).", "single points in VASP, with any trials of other spin states, by r²SCAN+rVV10 (1 atoms): 73 s on 8 vCPUs (AMD EPYC)."]}